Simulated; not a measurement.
{"formula": "USb2O6", "space_group": "C2/m", "property": "Seebeck coefficient against doping and temperature", "of": {"carriers": "electrons"}, "method": {"name": "Boltzmann equation at a constant relaxation time, on r²SCAN's bands with spin–orbit coupling and without rVV10", "program": "The DFT code and BoltzTraP2 26.3.1", "known_error": "In our only tests with gaps over 1 eV in r²SCAN, on three oxides and TiCoSb, whose gaps reach 2.2 eV, it fell short of all 14 measured coefficients, typically by a third."}, "notes": ["BoltzTraP2 interpolated the bands from 168 k-points that symmetry leaves distinct, and misses further points near the edges by about 1 meV.", "Each mass is that of one parabolic band with as many electrons and the same conductivity or Seebeck coefficient. Those are of the electrons alone, and count the undoped crystal's own among them.", "While one sign of carrier conducts, the coefficient depends on how the relaxation time changes with energy, and not on its length. The second set of values has scattering in proportion to the density of states, which in doped crystals missed measurements by more, nearly always falling short, and sometimes had the wrong sign.", "Doping only moves the Fermi level in the static crystal's bands, which is crude at 10²¹ per cm³. Phonon drag and polarons are left out, and whether the crystal can be so doped or so heated isn't calculated.", "The remaining notes are on the crystal's structure and ground state.", "Where empty 5f levels set the gap, that in r²SCAN+rVV10 can be far narrower than a hybrid functional's, and we haven't tested it against measurement.", "With spin–orbit coupling a gap in r²SCAN+rVV10 is usually too narrow, so it needn't be nearer the real one than the gap without."], "caution": "Some of these results are doubtful; see the notes after them.", "values": {"net_doping_per_cm3": [1e+18, 1e+19, 1e+20, 1e+21], "seebeck_coefficient_microvolt_per_K": {"300 K": [-804, -605, -406, -203], "600 K": [-829, -633, -434, -232], "900 K": [656, -452, -452, -254]}, "seebeck_coefficient_with_scattering_by_density_of_states_microvolt_per_K": {"300 K": [-794, -595, -396, -191], "600 K": [-689, -621, -423, -221], "900 K": [737, 695, -357, -242]}, "seebeck_coefficient_by_axis_microvolt_per_K": {"best conducting": {"300 K": [-800, -602, -403, -200], "600 K": [-826, -629, -430, -228], "900 K": [775, -574, -449, -249]}, "second": {"300 K": [-881, -682, -483, -277], "600 K": [-870, -694, -495, -295], "900 K": [440, 142, -496, -312]}, "third": {"300 K": [-872, -674, -475, -270], "600 K": [-835, -662, -463, -260], "900 K": [789, 271, -445, -266]}}, "conductivity_over_relaxation_time_1e18_per_ohm_m_s": {"300 K": [0.00099, 0.0099, 0.098, 0.9], "600 K": [0.00049, 0.0049, 0.049, 0.46], "900 K": [0.0042, 0.0037, 0.032, 0.3]}, "conductivity_over_relaxation_time_by_axis_1e18_per_ohm_m_s": {"best conducting": {"300 K": [0.0028, 0.028, 0.28, 2.6], "600 K": [0.0014, 0.014, 0.14, 1.3], "900 K": [0.0059, 0.0093, 0.088, 0.83]}, "second": {"300 K": [9.1e-05, 0.00091, 0.0092, 0.095], "600 K": [7.8e-05, 0.00077, 0.0077, 0.076], "900 K": [0.0046, 0.0013, 0.0068, 0.066]}, "third": {"300 K": [3.6e-05, 0.00037, 0.0037, 0.037], "600 K": [2.7e-05, 0.00027, 0.0027, 0.026], "900 K": [0.0022, 0.00046, 0.002, 0.019]}}, "undoped_seebeck_coefficient_microvolt_per_K": {"900 K": 699}, "undoped_seebeck_coefficient_with_scattering_by_density_of_states_microvolt_per_K": {"900 K": 658}, "undoped_seebeck_coefficient_by_axis_microvolt_per_K": {"best conducting": {"900 K": 711}, "second": {"900 K": 664}, "third": {"900 K": 724}}, "undoped_conductivity_over_relaxation_time_1e18_per_ohm_m_s": {"900 K": 0.01}, "undoped_conductivity_over_relaxation_time_by_axis_1e18_per_ohm_m_s": {"best conducting": {"900 K": 0.015}, "second": {"900 K": 0.0096}, "third": {"900 K": 0.0056}}, "undoped_carriers_of_each_sign_per_cm3": {"900 K": 4.5e+17}, "fermi_level_above_the_conduction_band_bottom_eV": {"300 K": [-0.21, -0.15, -0.09, -0.03], "600 K": [-0.46, -0.34, -0.22, -0.1], "900 K": [-0.7, -0.53, -0.35, -0.17]}, "conductivity_mass_in_electron_masses": {"300 K": [29, 29, 29, 31], "600 K": [57, 57, 58, 62], "900 K": [87, 87, 88, 93]}, "seebeck_mass_in_electron_masses": {"300 K": [11, 11, 11, 9.9], "600 K": [6.8, 6.8, 6.8, 6.3], "900 K": [5.3, 5.3, 5.3, 5.0]}, "highest_power_factor_over_relaxation_time_1e10_W_per_m_K2_s": {"300 K": 3.7, "600 K": 2.5, "900 K": 2.0}, "doping_at_that_power_factor_per_cm3": {"300 K": 1e+21, "600 K": 1e+21, "900 K": 1e+21}, "seebeck_coefficient_at_that_power_factor_microvolt_per_K": {"300 K": -203, "600 K": -232, "900 K": -254}, "gap_of_these_bands_eV": 1.24}, "structure": {"cell": {"a": 13.542, "b": 3.975, "c": 5.054, "beta": 103.96}, "sites": [["U", "2a", 0, 0, 0], ["Sb", "4i", 0.3085, 0, 0.2646], ["O", "4i", 0.0837, 0, 0.3402], ["O", "4i", 0.1962, 0, 0.9039], ["O", "4i", 0.4321, 0, 0.1277]], "relaxed_in": "r²SCAN+rVV10", "starting_structure": "a measured one from the Crystallography Open Database"}, "ground_state": {"method": "r²SCAN+rVV10", "program": "dft", "energy_above_hull_meV_per_atom": 7, "magnetic_order": "none"}, "notes_on_the_results": {"notes": ["The undoped crystal's own electrons and holes change the coefficient by 10 μV/K or more up to 10¹⁹ per cm³ at 900 K, and the second set's often at heavier doping and lower temperature too. Those values, of which some even have their sign reversed, hang on the gap, and on giving electrons and holes the same relaxation time. r²SCAN usually makes a gap too narrow. HSE06 gives these bands a gap of 2.43 eV.", "The electrons are so heavy that they may hop rather than move in bands, which the calculation assumes.", "The bands have a gap of 1.24 eV, against a gap of 1.42 eV without spin–orbit coupling. r²SCAN puts empty f bands too low and filled ones too high, so these results would be unreliable if the narrow f bands of U lay near a band edge, which this calculation doesn't tell.", "Within 0.3 eV of their bottom, the conduction bands have minima at Γ (one valley) and at a point near k = (0.01, 0.2, −0.5) (2 valleys, 0.18 eV higher). Here k is in the reciprocal axes of the conventional cell. Valleys with a barrier of under 15 meV between them count as one.", "The electrons are so heavy that their band is probably the f band of U, so these values are unreliable.", "The undoped values hang on the gap, and the coefficient above all on the assumption that electrons and holes have the same relaxation time. At 300 and 600 K the gap is too wide for the sums to give them.", "The values without an axis are for grains of all orientations side by side. In so low a symmetry the axes are the conductivity's principal ones, which are found anew at each doping and temperature. It can conduct under 5% as well along the second and along the third as it does at best, so the coefficient there is of little use, and a few carriers of the other sign can set it.", "The highest power factor is sought among the dopings of 10¹⁷ to 10²¹ per cm³ that give the coefficient the carriers' own sign, and leave the Fermi level within 0.5 eV of the gap. At 300, 600 and 900 K it is still rising at one of those limits."]}, "run_times": {"this_property": ["r²SCAN single point, 2 runs (9 atoms): 5 s (72 k-points) and 30 s (336 k-points) on 4 vCPUs.", "r²SCAN single point with band energies, 2 runs (9 atoms, 72 k-points): 9 s (bands at 20 k-points) and 16 s (bands at 137 k-points) on 4 vCPUs (AMD EPYC).", "r²SCAN+SOC single point with band energies, 2 runs (9 atoms, 72 k-points): 17 s (bands at 95 k-points) and 17 s (bands at 101 k-points) on 16 vCPUs (AMD EPYC).", "BoltzTraP2, band interpolation and Boltzmann transport (9 atoms, 6 bands, 168 irreducible k-points): 5 s on 4 vCPUs (AMD EPYC).", "BoltzTraP2, band interpolation and search for valleys (9 atoms, 6 bands, 168 irreducible k-points): 3 s on 4 vCPUs (AMD EPYC).", "Together these used 14 vCPU-minutes."]}}